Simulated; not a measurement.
{"formula": "Cd0.625Pb0.375S", "space_group": "P6_3/mmc", "property": "random alloy", "of": {"alloy": "Cd1-xPbxS", "x": 0.375}, "method": {"name": "r²SCAN+rVV10 on a special quasirandom cell of 96 atoms, at 0 K and without the entropy of mixing; the gap is HSE06's without spin–orbit coupling, self-consistent on one k-point, plus what a dense mesh adds in the end members, and with degenerate band edges averaged", "program": "The DFT code, and icet 4.0 for the arrangement", "known_error": "In our tests on 14 alloys of tetrahedral semiconductors, the gap (with spin–orbit coupling, where that was calculated) was on average 0.2 eV narrower than the measured one (mostly at low temperature); and six alloys' interaction parameters lay on average 0.03 eV from those fitted to phase diagrams, usually above."}, "notes": ["The distances are means over each shared site's 5 nearest atoms in the structure that is given, and leave out any bond that the cell has formed since.", "The formation energy is relative to fcc Pb, hcp Cd and orthorhombic S₈.", "Coordinates of k are in the reciprocal axes of the conventional cell."], "caution": "Some of these results are doubtful; see the notes after them.", "structure": {"cell": {"a": 4.586, "c": 5.632}, "sites": [[{"Cd": 0.625, "Pb": 0.375}, "2c", "1/3", "2/3", 0.25], ["S", "2d", "1/3", "2/3", 0.75]], "relaxed_in": "r²SCAN+rVV10", "starting_structure": "one between the relaxed CdS and PbS, both begun in the structure of CdS, which is a measured one from the Crystallography Open Database"}, "values": {"band_gap_eV": 1.69, "band_gap_with_spin_orbit_eV": 1.58, "gap_type": null, "bowing_at_this_x_eV": null, "end_members_gaps_in_this_structure_eV": {"CdS": 2.23}, "mixing_energy_meV_per_atom": -10.8, "interaction_parameter_eV_per_shared_site": -0.093, "formation_energy_eV_per_atom": -0.696, "density_g_per_cm3": 6.7, "volume_Å3_per_atom": 22.3, "volume_above_vegards_law_percent": -7.4, "mean_lengths_of_the_given_structures_bonds_Å": {"Cd–S": 2.76, "Pb–S": 2.91}}, "ground_state": {"method": "r²SCAN+rVV10", "program": "dft", "energy_above_hull_meV_per_atom": 47}, "notes_on_the_results": {"notes": ["The cell didn't keep the structure that is given, since the atoms of one kind of site moved 0.66 Å together, its atoms lie 0.49 Å (rms) from their sites and it was strained by 34%, so its values are those of a distorted form.", "The valence top has only 7% of its weight near k = (0.18, 0.16, 0.42) and the conduction bottom has only 7% of its weight at Γ, unlike an end member's, so the gap counts as neither direct nor indirect. It may be narrower in a larger cell.", "The gap with spin–orbit coupling is HSE06's, less the 0.11 eV that the coupling takes from r²SCAN+rVV10's gap in this cell.", "The bowing has no value, since the end members' structures differ too much. Taken as they stand, the gaps would give 6.70 eV.", "That figure is of the gap from near k = (0.18, 0.16, 0.42) to Γ, which is 3.30 eV in CdS and 3.18 in PbS.", "In the form that it relaxes to, PbS has a gap of 1.93 eV.", "PbS relaxes far from this structure, into space group P6_3/mmc, and the mixing energy and Vegard's law are taken from that form.", "By a learned potential, PbS would distort in this structure and gain 18 meV per atom. Its energy and volume leave that out, while the alloy's cell was free to distort, so the mixing energy may be too low, and the departure from Vegard's law may be the distortion's.", "Among measured and predicted phases the hull is of CdS (P6_3mc) and PbS (Fm-3m), and lies 58 meV per atom below those end members.", "The structure is the supercell's average, in CdS's symmetry, and the atoms lie up to 0.68 Å from its sites. A learned potential took the relaxation's first steps, and DFT finished it."]}, "run_times": {"this_property": ["r²SCAN+rVV10 single point, 2 runs (4 atoms): 6 s (144 k-points, spin-polarised) and 7 s (486 k-points) on 4 vCPUs (AMD EPYC).", "r²SCAN+rVV10 relaxation (4 atoms, 144 k-points, 5 steps): 4 s on 4 vCPUs (AMD EPYC 9R45).", "r²SCAN+rVV10 single point with band energies, 2 runs (4 atoms, 144 k-points): 6 s (bands at 3 k-points) and 7 s (bands at 64 k-points) on 4 vCPUs (AMD EPYC).", "The learned potential PET-MAD, first guess at the structure, which DFT may not use (4 atoms): 12 s on 4 vCPUs (AMD EPYC).", "r²SCAN+rVV10 single point, 4 runs (4 atoms): from 7 s (192 k-points) to 10 s (100 k-points, spin-polarised) on 4 vCPUs (AMD EPYC), summing to 34 s.", "r²SCAN+rVV10 relaxation, 6 runs (4 atoms): from 6 s (100 k-points, 3 steps) to 13 s (75 k-points, 11 steps) on 4 vCPUs (AMD EPYC), summing to 51 s.", "r²SCAN+rVV10 relaxation (96 atoms, 2×2×2 k-mesh, 15 steps): 7.5 min on 16 vCPUs (AMD EPYC).", "r²SCAN+rVV10 single point with band energies, 5 runs (4 atoms): from 5 s (100 k-points, bands at 24 k-points) to 7 s (100 k-points, bands at 70 k-points) on 4 vCPUs (AMD EPYC), summing to 30 s.", "r²SCAN+rVV10 single point with band energies (96 atoms, 1 k-point, bands at 20 k-points): 2.8 min on 16 vCPUs (AMD EPYC).", "The learned potential PET-MAD, relaxations of the shaken end members, with the choice of their supercell (96 atoms): 2.3 min on 4 vCPUs (AMD EPYC).", "HSE06 single point with band energies, 4 runs (4 atoms, bands at 4 k-points): from 14 s (100 k-points) to 23 s (144 k-points) on 16 vCPUs (AMD EPYC), summing to 71 s.", "icet and the learned potential PET-MAD, search for a special quasirandom structure, and its relaxation to start DFT from (96 atoms): 4.1 min on 4 vCPUs (AMD EPYC).", "r²SCAN+rVV10+SOC single point with band energies, 2 runs (4 atoms, 24 k-points, bands at 4 k-points): 9 to 13 s each on 4 vCPUs (AMD EPYC).", "r²SCAN+rVV10+SOC single point with band energies (96 atoms, 1 k-point, bands at 2 k-points): 2.1 min on 16 vCPUs (AMD EPYC).", "HSE06 single point with unfolded bands (96 atoms, 1 k-point, bands at 4 k-points): 33 min on 32 vCPUs (AMD EPYC).", "Together these used 22 vCPU-hours.", "Its runs, timed or not, include those on its pure end members."]}}